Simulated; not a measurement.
{"formula": "Sr3Pd3Zn2", "space_group": "Cmcm", "property": "relaxed structure and formation energy", "method": {"name": "r²SCAN", "program": "dft", "known_error": "On alloys and other crystals with few anions or none in our tests, it missed measured formation enthalpies by 0.05 eV per atom and volumes by 1.5% on average. Its competing phases and elements may have used any of our builds. Put on one zero, their energies agreed within 0.13 meV per atom in nine of ten, but about one magnetic run in fifty ended in another state."}, "notes": ["A learned potential took the relaxation's first steps, and DFT finished it. No distortion of lower symmetry was looked for, except any that an order of spins or orbitals brings, so the crystal may be unstable against one.", "The hull is built from a list of measured and predicted phases of these elements, in the same method. Most of those were relaxed by a learned potential and then loosely by DFT, which in a few left the potential's cell as it was.", "In our tests the cohesive energies of 22 transition metals missed by 0.4 eV per atom on average, and a compound carries its elements' errors in proportion.", "The states at the Fermi level are averaged over about 0.1 eV.", "A label such as Sr1 counts that element's sites, in the structure's order.", "The formation energy is relative to fcc Sr (ferromagnetic in r²SCAN, unlike the real metal; the moments lower that metal by about 8 meV per Sr atom), fcc Pd (ferromagnetic in r²SCAN, unlike the real metal; the moments lower that metal by about 10 meV per Pd atom) and hcp Zn.", "Our list of phases has no other structure of this formula, so none was compared."], "values": {"formation_energy_eV_per_atom": -0.574, "energy_above_hull_meV_per_atom": 20, "cohesive_energy_eV_per_atom": 3.15, "band_gap_eV": 0.0, "states_at_fermi_level_per_eV_per_atom": 0.4, "unenhanced_sommerfeld_coefficient_mJ_per_K2_per_mol_of_atoms": 0.95, "density_g_per_cm3": 6.25, "volume_Å3_per_atom": 23.69, "magnetic_order": "none", "dimensions_of_bonding": 3, "is_polar": false, "nearest_neighbours_Å": {"Pd–Zn": 2.6, "Sr–Pd": 3.08}, "neighbours": {"Sr1": "5 Pd (2 at 3.08, 2 at 3.19 and 1 at 3.53 Å), 4 Zn at 3.41 Å and 6 Sr (2 at 3.86 and 4 at 3.94 Å)", "Sr2": "7 Pd at 3.14 to 3.52 Å, 4 Zn (2 at 3.20, 1 at 3.30 and 1 at 3.39 Å) and 4 Sr (1 at 3.76, 1 at 3.86 and 2 at 3.94 Å)", "Pd1": "2 Zn at 2.69 Å (127° apart) and 7 Sr (2 at 3.08, 4 at 3.28 and 1 at 3.53 Å)", "Pd2": "3 Zn (2 at 2.60 and 1 at 2.70 Å), 1 Pd at 2.90 Å and 6 Sr at 3.14 to 3.52 Å", "Zn": "4 Pd (2 at 2.60, 1 at 2.69 and 1 at 2.70 Å) and 6 Sr at 3.20 to 3.41 Å"}, "shortest_distances_of_other_pairs_Å": {"Zn–Zn": 3.59}, "lowest_mixture_of_other_formulas": [{"formula": "Sr2Pd2Zn", "space_group": "Immm", "share_of_atoms": 0.625, "formation_energy_eV_per_atom": -0.606, "structure_is_from": "OQMD"}, {"formula": "SrPdZn", "space_group": "P6_3/mmc", "share_of_atoms": 0.375, "formation_energy_eV_per_atom": -0.573, "structure_is_from": "Alexandria"}], "energy_above_that_mixture_meV_per_atom": 20}, "structure": {"cell": {"a": 4.463, "b": 11.316, "c": 15.014}, "sites": [["Sr", "4c", 0, 0.131, 0.25], ["Sr", "8f", 0, 0.4149, 0.1076], ["Pd", "4c", 0, 0.8188, 0.25], ["Pd", "8f", 0, 0.118, 0.0379], ["Zn", "8f", 0, 0.2866, 0.5895]], "relaxed_in": "r²SCAN", "before_relaxation": {"source": "a calculated one from the Alexandria database", "space_group": "Cmcm", "cell": {"a": 4.488, "b": 11.445, "c": 15.117}, "sites": [["Sr", "4c", 0, 0.1329, 0.25], ["Sr", "8f", 0, 0.4164, 0.1082], ["Pd", "4c", 0, 0.8225, 0.25], ["Pd", "8f", 0, 0.1157, 0.0389], ["Zn", "8f", 0, 0.2855, 0.5891]]}}, "notes_on_the_results": {"notes": ["The relaxed crystal is itself among the listed phases, one from Alexandria.", "No lower state came from starting with parallel spins."]}, "run_times": {"relaxation_and_ground_state": ["The learned potential PET-MAD, first guess at the structure, which DFT may not use (16 atoms): 16 s on 4 vCPUs (AMD EPYC).", "r²SCAN single point, 2 runs (16 atoms): 21 s (96 k-points, light settings) and 30 s (24 k-points, spin-polarised) on 4 vCPUs (AMD EPYC).", "r²SCAN single point, 3 runs (16 atoms): from 15 s (96 k-points, spin-polarised, light settings) to 17 s (288 k-points) on 16 vCPUs (AMD EPYC), summing to 49 s.", "r²SCAN relaxation, 2 runs (16 atoms): 23 s (120 k-points, 5 steps) and 25 s (288 k-points, 3 steps) on 16 vCPUs (AMD EPYC).", "r²SCAN single point with band energies (16 atoms, 180 k-points, bands at 150 k-points): 34 s on 16 vCPUs (AMD EPYC).", "Together these used 39 vCPU-minutes."]}}